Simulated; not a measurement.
{"formula": "HgFe2Cl8", "space_group": "C2/m", "property": "magnetic ordering temperature, exchange couplings and magnons", "method": {"name": "r²SCAN+U+rVV10 (U = 2.5 eV on Fe) fit to collinear orders' energies, with a classical Monte Carlo", "program": "The DFT code and UppASD 6.0.2", "known_error": "On oxides and fluorides with a U it was mostly too low, and came within a quarter of the measured ordering temperature for 7 of 9 in our first test but only 1 of 11 in a second, where it gave 0.1 to 2 times the measured one, and it was far too high for a ferromagnetic iodide."}, "notes": ["The couplings are from the energies of collinear orders, with the relaxed crystal held. 16 runs were made, in cells of up to 22 atoms. The k-meshes have 16 to 30 points.", "The magnons are from linear spin-wave theory without anisotropy.", "The Curie–Weiss temperature is much rougher than an ordering temperature, and can have the wrong sign where couplings compete.", "A coupling's neighbours are the number of such pairs that an atom of its first site has, on average.", "With the same couplings, quantum spins S would have mean-field and Curie–Weiss temperatures (S + 1)/S times as large as these classical ones.", "With a U the couplings and magnons may still be too strong. Classical spins order too low, which can hide that in the temperature.", "The values leave out spin–orbit coupling.", "The remaining notes are on the crystal's structure and ground state.", "In our tests on five chlorides and bromides, the gap in r²SCAN with a U was up to 1.5 eV too narrow.", "r²SCAN+U+rVV10 can choose the wrong magnetic order, or give one to a crystal that really has none."], "caution": "The crystal's structure or ground state is in some doubt; see the notes after the results.", "structure": {"cell": {"a": 12.952, "b": 7.408, "c": 6.155, "beta": 95.43}, "sites": [["Hg", "2a", 0, 0, 0], ["Fe", "4i", 0.181, 0, 0.6303], ["Cl", "4i", 0.1769, 0, 0.2674], ["Cl", "4i", 0.3417, 0, 0.7554], ["Cl", "8j", 0.0918, 0.2348, 0.7483]], "relaxed_in": "r²SCAN+U+rVV10 (U = 2.5 eV on Fe)", "starting_structure": "a calculated one from the Alexandria database"}, "values": {"neel_temperature_K": 18, "mean_field_temperature_K": 30, "curie_weiss_temperature_K": -45, "model_keeps_the_order": true, "magnon_bandwidth_meV": 3.7, "fastest_magnon_speed_km_per_s": 2.6, "slowest_magnon_speed_km_per_s": 0.54, "mean_spins_with_what_they_induce_μB": {"Fe": 5.0}, "chief_couplings": [{"pair": "Fe–Fe", "distance_Å": 4.48, "neighbours": 2, "spins": "parallel", "J_meV": -0.52}, {"pair": "Fe–Fe", "distance_Å": 4.81, "neighbours": 1, "spins": "opposed", "J_meV": -2.25}, {"pair": "Fe–Fe", "distance_Å": 6.01, "neighbours": 2, "spins": "opposed", "J_meV": -2.23}, {"pair": "Fe–Fe", "distance_Å": 6.16, "neighbours": 2, "spins": "opposed", "J_meV": -0.08}, {"pair": "Fe–Fe", "distance_Å": 6.84, "neighbours": 1, "spins": "parallel", "J_meV": -0.44}, {"pair": "Fe–Fe", "distance_Å": 7.41, "neighbours": 2, "spins": "parallel", "J_meV": -0.23}, {"pair": "Fe–Fe", "distance_Å": 7.46, "neighbours": 4, "spins": "opposed", "J_meV": -0.7}]}, "ground_state": {"method": "r²SCAN+U+rVV10", "program": "dft", "energy_above_hull_meV_per_atom": 71, "magnetic_order": "antiferromagnetic"}, "notes_on_the_results": {"notes": ["They are fitted to E = −Σ J e·e over pairs of unit vectors, so a positive J favours parallel spins. There are 7 couplings, out to 7.5 Å, which take in those of longer bonds. The fit misses the energies by 0.02 meV per spin, where those energies span 9.6 meV per spin.", "All of one atom's couplings add up to: Fe +7.71 meV. In such a sum each counts as positive where it favours this order. In the model, parallel spins lie 9.6 meV per spin above this order, with the structure held.", "In the model this order is stable against every small turn, so no spiral, canting or other order lies lower.", "The remaining notes are on the crystal's structure and ground state.", "The crystal's relaxation moved far from the starting structure."]}, "run_times": {"this_property": ["r²SCAN+U+rVV10 single point, 14 runs (22 atoms, spin-polarised): from 6 s to 18 s (both of those: 18 k-points) on 16 vCPUs, summing to 3.0 min.", "r²SCAN+U+rVV10 single point, 2 runs (11 atoms, 30 k-points, spin-polarised): 17 to 24 s each on 4 vCPUs (Intel Xeon).", "UppASD, classical Heisenberg Monte Carlo temperature scan with the model's ground state and spin waves (4 spins and 28 couplings per cell, supercells of some thousands of spins): 14 s on 16 vCPUs (Intel Xeon).", "Together these used 54 vCPU-minutes."]}}